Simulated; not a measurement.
{"formula": "CsMgCl3", "space_group": "P6_3/mmc", "property": "large polarons", "method": {"name": "r²SCAN+rVV10, by Fröhlich's model and Feynman's solution of it, from the band masses, the Born charges and the vibrations at Γ, with the response to a field in r²SCAN", "program": "dft", "known_error": "In our tests on six simple semiconductors and halides, the electrons' coupling lay within 20% of the value that follows from measurements in five (listed by Devreese, arXiv:cond-mat/0004497) and was half of it in CuCl (whose measured phonon we took from memory), and holes, edges of d or f bands and compounds of Pb, Bi or Po weren't tested."}, "notes": ["Masses are in electron masses, at the polar phonons' energy from each band edge, and α is the Fröhlich coupling. The model leaves out short-range forces, which can trap a carrier whatever its α.", "The remaining notes are on the crystal's structure and ground state.", "The gap of a halide in r²SCAN+rVV10 is typically 25 to 35% too narrow, by our tests."], "caution": "Some of these results are doubtful; see the notes after them.", "values": {"electron_frohlich_coupling": 3.36, "electron_polaron_binding_meV": 79, "electron_polaron_mass_m_e": 0.77, "hole_frohlich_coupling": 7.74, "hole_polaron_binding_meV": null, "hole_polaron_mass_m_e": null, "mean_longitudinal_polar_phonon_meV": 22}, "structure": {"cell": {"a": 7.188, "c": 6.124}, "sites": [["Cs", "2c", "1/3", "2/3", 0.25], ["Mg", "2a", 0, 0, 0], ["Cl", "6h", 0.842, 0.684, 0.25]], "relaxed_in": "r²SCAN+rVV10", "starting_structure": "a calculated one from the Materials Project"}, "ground_state": {"method": "r²SCAN+rVV10", "program": "dft", "energy_above_hull_meV_per_atom": 0, "magnetic_order": "none"}, "notes_on_the_results": {"notes": ["ε∞ is 2.68 and ε₀ is 6.31, and 1/ε∞ − 1/ε₀, as a mean over directions, is 0.212. The longitudinal polar modes that screen most lie between 8 and 44 meV. One mean stands for them only roughly.", "Electrons, at Γ: the conductivity mass is 0.37, and α uses ⟨√m⟩² = 0.37. Summed over the polar modes, α is 3.36, and with a mean phonon of 22 meV the length √(ħ/2mω) is 21.5 Å. The polaron is bound by 79.1 meV, and its mass is 0.77.", "Holes, at Γ: the conductivity mass is 1.9, and α uses ⟨√m⟩² = 1.9. Summed over the polar modes, α is 7.74, and with a mean phonon of 22 meV the length √(ħ/2mω) is 9.4 Å. The polaron is bound by 208 meV, and its mass is 50. The polaron's binding and mass count as no value, since so strongly coupled a carrier may well trap itself and hop, which a large polaron's model doesn't describe."]}, "run_times": {"this_property": ["r²SCAN+rVV10 finite-difference Γ-point phonons with their ground state (10 atoms, 4×4×4 k-mesh): 22 s on 16 vCPUs (AMD EPYC).", "r²SCAN DFPT permittivity and Born charges with their ground state (10 atoms, 4×4×4 k-mesh, further k-points of its own for the field's response): 11 s on 16 vCPUs (AMD EPYC).", "r²SCAN+rVV10 single point with band energies (10 atoms, 4×4×4 k-mesh, bands at 42 k-points): 14 s on 4 vCPUs (AMD EPYC).", "Together these used 9.7 vCPU-minutes."]}}